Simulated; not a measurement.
{"formula": "MgSiO3", "space_group": "R-3", "property": "band gap", "method": {"name": "HSE06, without phonons or spin–orbit coupling, but for the values that name the coupling", "program": "dft"}, "notes": ["HSE06's band edges were sought on its k-mesh, at points where the ground state's bands lie at or near their edges, and where its own levels pointed to a narrower gap. So a place that symmetry doesn't fix is usually taken from those bands, and is only rough.", "Coordinates of k are in the reciprocal axes of the conventional cell."], "values": {"band_gap_eV": 8.14, "gap_type": "indirect", "valence_top_at": "near k = (0.08, 0.18, 0.07)", "conduction_bottom_at": "Γ", "least_direct_gap_eV": 8.25, "least_direct_gap_at": "Γ", "band_gap_with_spin_orbit_eV": 8.14}, "measured": ["Measured on MgSiO3 (enstatite, Pbca): band gap 8.8 eV (300 K, normal-incidence specular reflectance)."], "structure": {"cell": {"a": 4.731, "c": 13.562}, "sites": [["Mg", "6c", 0, 0, 0.1404], ["Si", "6c", 0, 0, 0.3422], ["O", "18f", 0.0113, 0.3807, 0.9264]], "relaxed_in": "r²SCAN", "starting_structure": "a calculated one from the Materials Project"}, "ground_state": {"method": "r²SCAN", "program": "dft", "energy_above_hull_meV_per_atom": 109, "band_gap_eV": 7.1, "magnetic_order": "none"}, "notes_on_the_results": {"notes": ["Spin–orbit coupling doesn't change the gap in r²SCAN on this structure, and so is taken not to change HSE06's.", "The remaining notes are on the crystal's structure and ground state.", "The crystal lies 109 meV per atom above another structure of this formula, a measured one (COD 1548551) in space group P2_1/c."], "on_the_method": {"known_error": "In our tests on 19 crystals other than halides to which it gave over 6 eV, HSE06 missed the measured gap, mostly an edge of absorption, by 0.65 eV on average, and was usually too narrow."}}, "run_times": {"this_property": ["HSE06 single point with band energies (10 atoms, 4×4×4 k-mesh, bands at 1 k-point): 7 s on 16 vCPUs (AMD EPYC).", "r²SCAN+SOC single point with band energies (10 atoms, 100 k-points, with a search for the band edges over many further k-points): 5 s on 16 vCPUs (AMD EPYC).", "Together these used 3.2 vCPU-minutes.", "Of these, the runs added for a study of the band edges with spin–orbit coupling (methods run: r²SCAN+SOC) used 80 vCPU-seconds.", "A calculation may also rest on runs that weren't added for it."]}}